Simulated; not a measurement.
{"formula": "Ag14AlSi", "space_group": "Amm2", "property": "electric field gradients and quadrupole couplings", "method": {"name": "r²SCAN", "program": "dft", "known_error": "In our tests on 74 crystals, 83 quadrupole couplings of various elements lay typically 10% from the measured ones, and within 25% four times in five, though small ones can be far off."}, "notes": ["The gradients are for atoms at rest. Vzz is the tensor's principal value of largest size. A coupling is the size of eQVzz/h, for the isotope's tabulated quadrupole moment Q (Stone, IAEA, INDC(NDS)-0833, 2021). A site's number counts its element's sites in the structure's order."], "caution": "Some of these results are doubtful; see the notes after them.", "values": {"sites": {"Ag1": {"Vzz_1e21_V_per_m2": null}, "Ag2": {"Vzz_1e21_V_per_m2": null}, "Ag3": {"Vzz_1e21_V_per_m2": null}, "Ag4": {"Vzz_1e21_V_per_m2": -0.74, "asymmetry": 0.96}, "Ag5": {"Vzz_1e21_V_per_m2": null}, "Ag6": {"Vzz_1e21_V_per_m2": 1.66, "asymmetry": 0.12}, "Ag7": {"Vzz_1e21_V_per_m2": -1.16, "asymmetry": 0.7}, "Al": {"Vzz_1e21_V_per_m2": 0.82, "asymmetry": 0.6, "Vzz_axis": "along b (towards a neighbouring Si)", "isotope": "27Al", "quadrupole_coupling_size_MHz": 2.9, "highest_NQR_line_MHz": 0.82}, "Si": {"Vzz_1e21_V_per_m2": 0.65, "asymmetry": 0.46}}}, "structure": {"cell": {"a": 9.377, "b": 5.787, "c": 10.023}, "sites": [["Ag", "2a", 0, 0, 0], ["Ag", "2a", 0, 0, 0.5], ["Ag", "4c", 0.2499, 0, 0.6694], ["Ag", "4c", 0.2499, 0, 0.1686], ["Ag", "4d", 0, 0.2499, 0.2516], ["Ag", "4e", 0.5, 0.2498, 0.5889], ["Ag", "8f", 0.2579, 0.2504, 0.4166], ["Al", "2b", 0.5, 0, 0.8344], ["Si", "2b", 0.5, 0, 0.3358]], "relaxed_in": "r²SCAN", "starting_structure": "a guess, made by putting other elements into a known structure and scaling its cell"}, "ground_state": {"method": "r²SCAN", "program": "dft", "energy_above_hull_meV_per_atom": 67, "magnetic_order": "none"}, "notes_on_the_results": {"notes": ["In 10²¹ V/m², Vzz comes out as +0.41 (asymmetry 0.02) at Ag1, +0.22 (asymmetry 0.42) at Ag2, +0.79 (asymmetry 0.53) at Ag3 and +0.42 (asymmetry 0.45) at Ag5. That isn't given as a value, since it changes much with the k-points.", "At Al, a coarser mesh of k-points changes the gradient by 9%.", "By Löwdin's projections, Al's p orbital along the axis of Vzz holds 0.73 electrons, and the two across it 0.95 each on average. These counts move charge from anions to cations, so they compare only between sites with like neighbours, and to about 0.03 electron. In our tests such counts followed large changes of a gradient, but not always those of about 10%.", "At Ag4, Ag6, Ag7 and Si, a coarser mesh of k-points may change the gradient by up to a quarter, or by 0.04 × 10²¹ V/m² where it is small.", "Where the asymmetry is near 1, Vzz's sign and axis say little."]}, "run_times": {"this_property": ["r²SCAN single point with electric field gradients, 2 runs (16 atoms): 40 s (336 k-points) and 62 s (847 k-points) on 16 vCPUs (Intel Xeon).", "r²SCAN single point (16 atoms, 864 k-points): 85 s on 16 vCPUs (Intel Xeon).", "Together these used 50 vCPU-minutes."]}}